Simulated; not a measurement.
{"formula": "Ba3ScSn2O9", "space_group": "P-3m1", "property": "Mössbauer parameters", "of": {"nucleus": "119Sn"}, "method": {"name": "r²SCAN", "program": "dft", "known_error": "In our tests its isomer shifts missed 27 measured ones by 0.12 mm/s on average, and its splittings were typically a quarter off, and too large for tin(II)."}, "notes": ["The parameters are for atoms at rest. Velocities are for the γ ray of 23.87 keV. The splitting has the sign of eQVzz, for the excited level's tabulated quadrupole moment Q of −132 mb (Stone, IAEA, INDC(NDS)-0833, 2021).", "The hyperfine field rests on the calculated magnetic order, leaves out its orbital and dipolar parts, and isn't given as a value. At Sb in Pd₂MnSb it was 15% too large (Phys. Rev. C 13, OSTI 7362589).", "The isomer shift is against CaSnO₃ or SnO₂, from the density at the nucleus by a straight line that is fitted to the measured shifts of 27 sites. How well it ranks similar crystals hasn't been tested.", "Spin–orbit coupling is left out, which can move the gradients at and beside Sn. In our tests it moved some heavy elements' by next to nothing, and Bi's in Bi₂Se₃ by over half.", "The gradients are those of the magnetic state, whose order, uneven filling of the orbitals or slight distortion can give a site a gradient or an asymmetry that the structure's symmetry forbids.", "The remaining notes are on the crystal's structure and ground state.", "r²SCAN can give a metal moments that are too large, or that the real one lacks, and can choose the wrong order."], "caution": "The crystal's structure or ground state is in some doubt; see the notes after the results.", "values": {"sites": {"Sn": {"isomer_shift_mm_per_s": 0.07, "quadrupole_splitting_mm_per_s": -0.05, "Vzz_1e21_V_per_m2": 0.56, "asymmetry": 0, "Vzz_axis": "along c", "contact_hyperfine_field_T": null}}}, "structure": {"cell": {"a": 5.869, "c": 7.194}, "sites": [["Ba", "1a", 0, 0, 0], ["Ba", "2d", "1/3", "2/3", 0.3361], ["Sc", "1b", 0, 0, 0.5], ["Sn", "2d", "1/3", "2/3", 0.8329], ["O", "3e", 0.5, 0, 0], ["O", "6i", 0.1681, 0.8319, 0.6693]], "relaxed_in": "r²SCAN", "starting_structure": "a calculated one from the Alexandria database"}, "ground_state": {"method": "r²SCAN", "program": "dft", "energy_above_hull_meV_per_atom": 14, "magnetic_order": "ferromagnetic", "kind_of_order_is_decided_in_this_method": false}, "notes_on_the_results": {"notes": ["At Sn the calculation gives a contact hyperfine field of −6.9 T, counted as positive along the crystal's net spin moment.", "By Löwdin's projections, Sn's valence shell holds 0.76 s and 1.51 p electrons, of which the p orbital along the axis of Vzz holds 0.50 electrons, and the two across it 0.50 each on average. These counts move charge from anions to cations, so they compare only between sites with like neighbours, and to about 0.03 electron. In our tests an imbalance of under 0.2 electron followed the gradient poorly. In a few test crystals an s electron was worth about +3.6 mm/s of shift, and a p electron −0.4.", "The remaining notes are on the crystal's structure and ground state.", "The magnetic order is undecided, since the lowest states are too close to rank with confidence.", "The ground state's Fermi level lies about 0.2 eV below a gap of about 3.4 eV, with 1 hole between them for every 15 atoms. The crystal's carriers and moments are those of holes in its anions' p bands. A functional without exact exchange spreads such holes too far, and so can a hybrid on the same symmetric structure. A real crystal would probably trap them, on single anions or in bonds between two, and not be a magnetic metal."]}, "run_times": {"this_property": ["r²SCAN single point with electric field gradients, 2 runs (15 atoms, spin-polarised): 26 s (525 k-points) and 35 s (972 k-points) on 16 vCPUs (AMD EPYC).", "r²SCAN single point (15 atoms, 525 k-points, spin-polarised): 24 s on 16 vCPUs (AMD EPYC).", "Together these used 23 vCPU-minutes."]}}